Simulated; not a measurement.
{"fragment": "CH3F", "formula": "CH3F", "face": "PtSi(011)", "about": "Part of a network of reactions for the thermal atomic layer deposition of PtSi on itself. The slab was cut from the crystal at rev-vdW-DF2's lattice (a = 5.657, b = 3.626, c = 5.967 Å), and is 8.2 Å thick, with its lowest 50% of atoms held and Si outermost. In rev-vdW-DF2 it had the lowest surface energy of 37 endings of 9 low-index faces that aren't polar, each in its smallest cell, at chemical potentials midway between those of the film's equilibria with its two neighbouring solids. In rev-vdW-DF2's tests of this slab with Cl, CO and an adatom, a finer k-mesh than the energies' moved an energy of adsorption by up to 0.02 eV (1.4%), and more held layers by 0.11 eV (9.7%), where the percentages are of those energies' mean size.", "method": "Plane-wave PAW DFT. rev-vdW-DF2 made the structures and vibrations, from starts that learned potentials proposed, and r²SCAN+rVV10, optB88-vdW and RPBE are single points on those structures. optB88-vdW is close kin to rev-vdW-DF2, so their agreement shows little, and RPBE has no dispersion, so it binds large fragments too weakly. A star marks what is adsorbed. Each fragment is alone in its cell on a clean face, where a film that grows is crowded and rough. Energies are electronic, with no zero-point energy unless they say so. The slab is Pt48Si48, with its lowest 48 atoms held, in a cell of 1.58 nm² by 25 Å, with a dipole correction. Its k-mesh is 2×2 shifted for structures and 2×2 shifted for energies, which are extrapolated from a Gaussian smearing of 0.2 eV. Each energy had a search for lower electronic states. rev-vdW-DF2's also tested for a magnet, and the other methods have spin only where it found one. Free molecules and solids were relaxed in rev-vdW-DF2 too, in cells and meshes of their own, and each method has one cutoff for them and the slab. Atoms count as bonded within 1.22 times the sum of their covalent radii plus 0.1 Å, and hollows of different stacking aren't told apart. Wavenumbers are with the slab held still, so by the reduced mass the stretch of a bond to one of its atoms is too low, by up to about half where that atom is much the lighter.", "search": "The learned potential PET-MAD relaxed 40 starts, which were made by docking it at random sites. It then tried 16 changes to the lowest. Another learned potential relaxed 96 more starts. DFT relaxed 5 of the proposed structures.", "known_errors": ["Against 9 binding energies of H, O and small molecules on Ru, Rh and Ir, derived from measurements, the mean absolute error was 0.33 eV (29% of the mean size) in rev-vdW-DF2, 0.49 (43%) in r²SCAN+rVV10, 0.33 (29%) in optB88-vdW and 0.29 (25%) in RPBE. In rev-vdW-DF2, all of them were too strong. RPBE's error is mostly that of NH₃ and two alkanes, which it binds too weakly or not at all. In rev-vdW-DF2, 7 differences between them of over 0.2 eV (0.61 on average) were 25% off, and 100% had the right sign. So rev-vdW-DF2 missed our pass mark (0.2 eV and 25%, with differences under 50% off and 85% right in sign). Trends between faces are barely tested. No measured case had a halogen, a precursor or a large ligand, or was on Mo or a compound.", "A random 75 early fragments were searched again, about three times as hard and from another seed. In rev-vdW-DF2 that found a state over 0.1 eV lower (3% of a mean formation energy) in 6 of them, by at most 0.8 eV. The larger ones among them had had about 50 to 65 starts on PET-MAD, where later ones have 112."], "adsorption_energy_eV": {"reaction": "CH3F(g) → CH3F*", "rev-vdW-DF2": -0.21, "r²SCAN+rVV10": -0.24, "optB88-vdW": -0.26, "RPBE": 0.08, "range": "0.34 eV, 172% of their mean size (0.05 eV without RPBE)", "signs": "differ, but only by RPBE's"}, "formation_energy_eV": {"reaction": "CH4(g) + HF(g) → CH3F* + H2(g)", "rev-vdW-DF2": 0.9, "r²SCAN+rVV10": 0.96, "optB88-vdW": 0.81, "RPBE": 1.29, "range": "0.48 eV, 48% of their mean size (0.15 eV without RPBE)", "signs": "agree"}, "desorption": {"about": "Whole, by detailed balance with an ideal gas, assuming that every collision sticks with no barrier, on 15 sites a nm². It may react sooner. The adsorbate's atoms vibrate harmonically on a rigid slab, with imaginary modes and those under 50 cm⁻¹ raised to that, which understates the entropy of what is loosely bound.", "°C": [200, 300, 400], "rev-vdW-DF2_zero_point_change_on_adsorbing_eV": 0.02, "free_energy_of_adsorption_at_10_Pa_eV": {"rev-vdW-DF2": [0.75, 0.94, 1.12], "r²SCAN+rVV10": [0.72, 0.91, 1.09], "optB88-vdW": [0.7, 0.88, 1.06]}, "log10_rate_constant_per_s": {"rev-vdW-DF2": [12.1, 12.3, 12.4], "r²SCAN+rVV10": [11.8, 12.1, 12.2], "optB88-vdW": [11.6, 11.9, 12.0], "range": [0.5, 0.4, 0.4]}, "unbound_at_this_structure_or_too_weakly_bound_for_a_rate_in": ["RPBE"]}, "in_rev-vdW-DF2": {"bonded": "no bond to the slab", "bonds_to_the_slab_Å": "none, and the nearest contact is 3.08 Å", "own_bonds_Å": {"C1–H2": 1.1, "C1–H3": 1.1, "C1–H4": 1.1, "C1–F5": 1.41}, "bader_charge_e": -0.04, "bader_charges_e": {"C1": 0.54, "H2": 0.02, "H3": 0.03, "H4": 0.03, "F5": -0.66}, "work_function_eV": {"clean": 5.07, "with_it": 4.99}, "largest_move_of_a_slab_atom_Å": 0.02, "wavenumbers_cm-1": "15 31 43 59 76 92 983 1148 1149 1421 1431 1433 2932 3016 3030", "structure_Å": "C1 0.00 0.00 2.68; H2 0.69 0.62 2.09; H3 0.34 -0.07 3.73; H4 -0.09 -1.00 2.24; F5 -1.27 0.61 2.67"}, "run_times": ["a search for a fragment's poses with the learned potential PET-MAD (101 atoms): 250 s on 16 vCPUs (Intel Xeon).", "relaxations with a learned potential, and not DFT (101 atoms): 15 s on one shared H100.", "rev-vdW-DF2 relaxation of a slab, 6 runs (96 to 101 atoms): 43 to 960 s each on 16 vCPUs (AMD EPYC, Intel Xeon).", "rev-vdW-DF2 single point on a slab, with a search for lower electronic states, 3 runs (96 to 101 atoms): 25 to 676 s each on 16 vCPUs (AMD EPYC, Intel Xeon).", "r²SCAN+rVV10 single point on a slab, with a search for lower electronic states, 2 runs (96 to 101 atoms): 137 to 540 s each on 16 vCPUs (AMD EPYC, Intel Xeon).", "optB88-vdW single point on a slab, with a search for lower electronic states, 2 runs (96 to 101 atoms): 42 to 133 s each on 16 vCPUs (AMD EPYC, Intel Xeon).", "RPBE single point on a slab, with a search for lower electronic states, 2 runs (96 to 101 atoms): 25 to 105 s each on 16 vCPUs (AMD EPYC, Intel Xeon).", "rev-vdW-DF2 force constants of an adsorbate by finite differences in the DFT code (101 atoms): 591 s on 16 vCPUs (AMD EPYC)."]}